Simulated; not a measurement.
{"formula": "TaVO5", "space_group": "P4/n", "property": "Bader charges", "method": {"name": "r²SCAN, with Bader's analysis of the density", "program": "our DFT code", "known_error": "In our tests on over 100 crystals, our DFT code's and VASP's mean charges of an element differed by 0.01 e in the median, and by about 0.3 e at most, in perchlorates, where our DFT code's match a calculation with all the electrons."}, "notes": ["Sites are numbered by element in the order of the structure's list, and are given only where an element's atoms differ by 0.05 e or more.", "A Bader charge is not an oxidation state: in a salt it's usually smaller, and in an alloy it also counts how the atoms share the space.", "Our own script averages the atoms' charges, and gives any maximum of the density on a bond between two like atoms of a non-metal or metalloid to those atoms.", "The values leave out spin–orbit coupling.", "The remaining notes are on the crystal's structure and ground state.", "In our tests on thirteen oxides of pentavalent V, the gap in r²SCAN was from 13% narrower than the measured one to 30% wider, and more often wider."], "structure": {"origin_choice": 2, "cell": {"a": 6.749, "c": 3.989}, "sites": [["Ta", "2c", 0.25, 0.25, 0.2886], ["V", "2a", 0.25, 0.75, 0], ["O", "2c", 0.25, 0.25, 0.7442], ["O", "8g", 0.0417, 0.719, 0.7636]], "relaxed_in": "r²SCAN", "starting_structure": "a calculated one from the Open Quantum Materials Database"}, "values": {"mean_charges_e": {"Ta": 3.06, "V": 2.34, "O": -1.08}, "charges_of_unlike_sites_e": {"O1": -1.16, "O2": -1.06}, "mean_basin_volumes_Å3": {"Ta": 9.3, "V": 7.4, "O": 14.8}}, "ground_state": {"method": "r²SCAN", "program": "our DFT code", "energy_above_hull_meV_per_atom": 26, "magnetic_order": "none"}, "notes_on_the_results": {"notes": ["The remaining notes are on the crystal's structure and ground state.", "The crystal lies 26 meV per atom above another structure of this formula, a measured one (COD 1001386) in space group Pnma."]}, "run_times": {"this_property": ["Our DFT code, r²SCAN single point with Bader charges (14 atoms, 192 k-points): 13 s on 4 vCPUs (AMD EPYC)."]}}